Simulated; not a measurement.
{"formula": "ZrCl2", "space_group": "R3m", "property": "relaxed structure and ground state", "method": {"name": "revPBE+D3", "program": "dft", "in_general": "The crystal is relaxed with density functional theory in a plane-wave PAW code, using revPBE+D3, with spin. That is revPBE, a GGA functional, with the D3(BJ) correction for dispersion forces. DFT starts from a learned potential's guess (PET-MAD or PET-OMat) where that lies near the starting structure, and from the starting structure too where the guess goes far. A few collinear magnetic orders are tried wherever a moment survives, and the relaxation keeps the starting symmetry unless such an order lowers it. All this is at 0 K, for perfectly ordered crystals, without zero-point energy, spin–orbit coupling or a Hubbard U."}, "values": {"volume_Å3_per_atom": 20.53, "density_g_per_cm3": 4.37, "formation_energy_eV_per_atom": -1.813, "band_gap_eV": 0.8, "least_direct_gap_eV": 1.5, "magnetic_order": "none"}, "structure": {"cell": {"a": 3.36, "c": 18.898}, "sites": [["Zr", "3a", 0, 0, 0], ["Cl", "3a", 0, 0, 0.2425], ["Cl", "3a", 0, 0, 0.4242]], "relaxed_in": "revPBE+D3", "starting_structure": "a measured one from the Crystallography Open Database", "before_relaxation": {"space_group": "R3m", "cell": {"a": 3.382, "c": 19.38}, "sites": [["Zr", "3a", 0, 0, 0], ["Cl", "3a", 0, 0, 0.246], ["Cl", "3a", 0, 0, 0.421]]}}, "measured": ["Measured at an unlisted temperature: a = 3.382 Å and c = 19.380 Å (Vestnik Moskovskogo Universiteta, Khimiya 14, 67, 1973; COD 1530902). The relaxed volume is 3.8% smaller. In the measured cell, the relaxed fractional coordinates put every atom within 0.07 Å of its measured place."], "notes_on_the_results": {"notes": ["Relaxed ZrCl₂: space group R3m, 3 atoms in the primitive cell, 20.53 Å³ per atom, 4.37 g/cm³", "Neighbours: Zr has 6 Cl at 2.59 Å and 6 Zr at 3.36 Å [ZrCl₆ trigonal prism]. Cl1 has 3 Zr at 2.59 Å. Cl2 has 3 Zr at 2.59 Å.", "The strongest bonds, judged by their lengths, form layers, and the shortest contact between those is Cl–Cl at 3.46 Å.", "Formation energy: −1.813 eV per atom, from hcp Zr (space group P6_3/mmc) and Cl₂ molecules.", "Magnetism: no moments. No lower state came from starting with parallel or opposed spins.", "Band gap (revPBE+D3): 0.80 eV, indirect, from a point near k = (0.33, 0.34, 0.5) to a point near k = (0.13, 0.13, 0). The least direct gap is 1.50 eV, at the zone-boundary point k = (0, 0, 1.5). Here k is in the reciprocal axes of the conventional cell."]}, "run_times": {"this_calculation": ["revPBE+D3 single point, 4 runs: from 1 s (3 atoms, 108 k-points, light settings) to 10 s (6 atoms, 64 k-points, spin-polarised, light settings) on 4 vCPUs (Intel Xeon), summing to 22 s.", "revPBE+D3 relaxation, 2 runs (3 atoms): 12 s (196 k-points, 7 steps) and 23 s (722 k-points, 4 steps) on 4 vCPUs (Intel Xeon).", "revPBE+D3 single point with band energies, 3 runs (3 atoms, 400 k-points): from 4 s (bands at 26 k-points) to 9 s (bands at 215 k-points) on 4 vCPUs (Intel Xeon), summing to 17 s.", "s-dftd3, D3 dispersion energies at several volumes (3 atoms): 2 s on 4 vCPUs (AMD EPYC).", "Together these used 5.1 vCPU-minutes."]}}